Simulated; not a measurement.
{"formula": "CaICl2", "space_group": "P-1", "property": "Bader charges", "method": {"name": "r²SCAN+rVV10, with Bader's analysis of the density", "program": "our DFT code", "known_error": "In our tests on over 100 crystals, our DFT code's and VASP's mean charges of an element differed by 0.01 e in the median, and by about 0.3 e at most, in perchlorates, where our DFT code's match a calculation with all the electrons."}, "notes": ["A Bader charge is not an oxidation state: in a salt it's usually smaller, and in an alloy it also counts how the atoms share the space.", "Our own script averages the atoms' charges, and gives any maximum of the density on a bond between two like atoms of a non-metal or metalloid to those atoms.", "The values leave out spin–orbit coupling.", "The remaining notes are on the crystal's structure and ground state.", "The gap of a halide in r²SCAN+rVV10 is typically 25 to 35% too narrow, by our tests.", "With spin–orbit coupling a gap in r²SCAN+rVV10 is usually too narrow, so it needn't be nearer the real one than the gap without."], "caution": "The crystal's structure or ground state is in some doubt; see the notes after the results.", "values": {"mean_charges_e": {"Ca": 1.6, "I": 0.01, "Cl": -0.8}, "mean_basin_volumes_Å3": {"Ca": 13.2, "I": 49.0, "Cl": 34.6}}, "structure": {"cell": {"a": 4.137, "b": 6.96, "c": 9.639, "alpha": 82.93, "beta": 84.15, "gamma": 90.2}, "sites": [["Ca", "2i", 0.2494, 0.2515, -0.0068], ["I", "2i", 0.1052, 0.824, 0.4776], ["Cl", "2i", 0.2163, 0.5526, 0.151], ["Cl", "2i", 0.2875, 0.9317, 0.8571]], "relaxed_in": "r²SCAN+rVV10", "starting_structure": "a calculated one from the Alexandria database"}, "ground_state": {"method": "r²SCAN+rVV10", "program": "our DFT code", "energy_above_hull_meV_per_atom": 85, "magnetic_order": "none"}, "notes_on_the_results": {"notes": ["The basins leave out 4% of the cell, where the density is under 0.001 electrons per bohr³.", "The remaining notes are on the crystal's structure and ground state.", "Started from a learned potential's guess instead, DFT relaxes the crystal into another form, with space group P-1 and 32.74 Å³ per atom, which is 6 meV per atom lower, and which the energy above the hull doesn't count."]}, "run_times": {"this_property": ["Our DFT code, r²SCAN+rVV10 single point with Bader charges (8 atoms, 144 k-points): 12 s on 16 vCPUs (Intel Xeon)."]}}